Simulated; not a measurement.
{"formula": "BaGe2", "space_group": "Pnma", "property": "Bader charges", "method": {"name": "r²SCAN, with Bader's analysis of the density", "program": "our DFT code", "known_error": "In our tests on over 100 crystals, our DFT code's and VASP's mean charges of an element differed by 0.01 e in the median, and by about 0.3 e at most, in perchlorates, where our DFT code's match a calculation with all the electrons."}, "notes": ["Sites are numbered by element in the order of the structure's list, and are given only where an element's atoms differ by 0.05 e or more.", "A Bader charge is not an oxidation state: in a salt it's usually smaller, and in an alloy it also counts how the atoms share the space.", "Our own script averages the atoms' charges, and gives any maximum of the density on a bond between two like atoms of a non-metal or metalloid to those atoms."], "values": {"mean_charges_e": {"Ba": 1.33, "Ge": -0.67}, "charges_of_unlike_sites_e": {"Ge1": -0.73, "Ge2": -0.53, "Ge3": -0.7}, "mean_basin_volumes_Å3": {"Ba": 29.3, "Ge": 31.3}}, "structure": {"cell": {"a": 9.181, "b": 6.844, "c": 11.704}, "sites": [["Ba", "4c", 0.0137, 0.25, 0.1918], ["Ba", "4c", 0.3457, 0.25, 0.9057], ["Ge", "4c", 0.1955, 0.25, 0.4608], ["Ge", "4c", 0.422, 0.25, 0.5908], ["Ge", "8d", 0.1933, 0.0647, 0.6482]], "relaxed_in": "r²SCAN", "starting_structure": "a calculated one from the Materials Project"}, "ground_state": {"method": "r²SCAN", "program": "our DFT code", "energy_above_hull_meV_per_atom": 0, "magnetic_order": "none"}, "notes_on_the_results": {"notes": ["The remaining notes are on the crystal's structure and ground state.", "At its size, the gap in r²SCAN is typically 20 to 40% too narrow, by our tests, and can be under half the real one."]}, "run_times": {"this_property": ["Our DFT code, r²SCAN single point with Bader charges (24 atoms, 48 k-points): 67 s on 4 vCPUs (AMD EPYC)."]}}